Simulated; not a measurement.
{"formula": "MoN2", "space_group": "P-6m2", "property": "effective masses", "method": {"name": "r²SCAN without spin–orbit coupling or phonons, as the bare bands' conductivity masses, averaged over each edge's carriers at 300 K", "program": "The DFT code and BoltzTraP2 26.3.1", "known_error": "In our tests against HSE06 with spin–orbit coupling, r²SCAN's mean masses were 8% off for the electrons of 12 semiconductors and 13% off for the holes of nine, which were mostly too light."}, "notes": ["A carrier's mass is the harmonic mean over directions.", "The distance to the next band is the least at one k-point, among the states within 0.1 eV of the edge."], "caution": "The crystal's structure or ground state is in some doubt; see the notes after the results.", "values": {"electron_mass_mₑ": 0.64, "electron_masses_by_direction_mₑ": {"in the ab plane": 0.48, "along c": 1.8}, "electron_density_of_states_mass_mₑ": 1.2, "effective_density_of_conduction_states_at_300_K_per_cm3": 3.1e+19, "conduction_bottom_at": "K", "distance_to_the_next_conduction_band_eV": 2.36, "hole_mass_mₑ": 0.44, "hole_masses_by_direction_mₑ": {"in the ab plane": 0.53, "along c": 0.32}, "hole_density_of_states_mass_mₑ": 0.7, "effective_density_of_valence_states_at_300_K_per_cm3": 1.5e+19, "valence_top_at": "H", "distance_to_the_next_valence_band_eV": 2.39}, "structure": {"cell": {"a": 2.906, "c": 3.876}, "sites": [["Mo", "1a", 0, 0, 0], ["N", "2h", "1/3", "2/3", 0.3205]], "relaxed_in": "r²SCAN", "starting_structure": "a calculated one from the Open Quantum Materials Database"}, "ground_state": {"method": "r²SCAN", "program": "dft", "energy_above_hull_meV_per_atom": 41, "magnetic_order": "none"}, "notes_on_the_results": {"notes": ["The remaining notes are on the crystal's structure and ground state.", "Another structure of this formula, one built by analogy in space group P6_3/mmc, lies 10 meV per atom below the crystal.", "At its size, the gap in r²SCAN is typically 20 to 40% too narrow, by our tests, and can be under half the real one."]}, "run_times": {"this_property": ["r²SCAN single point with band energies, 5 runs (3 atoms, 384 k-points): from 2 s (bands at 144 k-points) to 3 s (bands at 320 k-points) on 4 vCPUs (AMD EPYC), summing to 12 s.", "BoltzTraP2, band interpolation and Boltzmann transport (3 atoms, 3 bands, 558 irreducible k-points): 24 s on 4 vCPUs (AMD EPYC).", "Together these used 2.4 vCPU-minutes."]}}